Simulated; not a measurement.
{"formula": "Ti3AuAl2", "space_group": "Cmmm", "property": "Mössbauer parameters", "of": {"nucleus": "197Au"}, "method": {"name": "r²SCAN", "program": "dft", "known_error": "Those of linear gold(I) were 11 to 38% too small, and those of square-planar gold(III) up to 1.9 mm/s off, most of all where the measured one is near zero. These runs use the DFT code's usual PAW data, as the ground state did."}, "notes": ["The hyperfine field rests on the calculated magnetic order, leaves out its orbital and dipolar parts, which can be as large, and isn't given as a value. It has hardly been tested at this nucleus, and may be several times off.", "Spin–orbit coupling is left out, which can move the gradients at and beside Au. In our tests it moved some heavy elements' by next to nothing, and Bi's in Bi₂Se₃ by over half.", "The gradients are those of the magnetic state, whose order, uneven filling of the orbitals or slight distortion can give a site a gradient or an asymmetry that the structure's symmetry forbids.", "The line was fitted to shifts from −1.47 to +2.45 mm/s, so one outside that range may be further off.", "The remaining notes are on the crystal's structure and ground state.", "r²SCAN can give a metal moments that are too large, or that the real one lacks, and can choose the wrong order."], "structure": {"cell": {"a": 3.922, "b": 11.832, "c": 4.229}, "sites": [["Ti", "2a", 0, 0, 0], ["Ti", "4i", 0, 0.331, 0], ["Au", "2c", 0.5, 0, 0.5], ["Al", "4j", 0, 0.1622, 0.5]], "relaxed_in": "r²SCAN", "starting_structure": "a calculated one from the Open Quantum Materials Database"}, "values": {"sites": {"Au": {"isomer_shift_mm_per_s": null, "quadrupole_splitting_mm_per_s": -2.99, "Vzz_1e21_V_per_m2": -28.1, "asymmetry": 0.08, "Vzz_axis": "along c", "contact_hyperfine_field_T": null}}}, "ground_state": {"method": "r²SCAN", "program": "dft", "energy_above_hull_meV_per_atom": 0, "magnetic_order": "antiferromagnetic"}, "notes_on_the_results": {"notes": ["The parameters are for atoms at rest. Velocities are for the γ ray of 77.3 keV. The splitting has the sign of eQVzz, for the ground level's tabulated quadrupole moment Q of +547 mb (Stone, IAEA, INDC(NDS)-0833, 2021).", "At Au the isomer shift comes out as +4.53 mm/s.", "At Au the calculation gives a contact hyperfine field of zero.", "By Löwdin's projections in the DFT code, Au's d orbitals hold 9.49 electrons, and dxy + dx²−y² − (dxz + dyz)/2 − dz² is 0.00, with z along the axis of Vzz. These counts move charge from anions to cations, so they compare only between sites with like neighbours, and to about 0.03 electron. A positive imbalance makes Vzz more positive, but uneven p orbitals, which aren't counted, often outweigh it.", "The isomer shift is against a source in Pt, from the density at the nucleus by a straight line that is fitted to the measured shifts of 12 sites. It misses those by nearly a fifth of their range, so the shift isn't given as a value."]}, "run_times": {"this_property": ["r²SCAN single point with electric field gradients (12 atoms, 960 k-points, spin-polarised): 92 s on 16 vCPUs (Intel Xeon).", "r²SCAN single point with electric field gradients on a coarser k-mesh as a check (12 atoms, 432 k-points, spin-polarised): 3.2 min on 4 vCPUs (Intel Xeon).", "r²SCAN single point (12 atoms, 432 k-points, spin-polarised): 23 s on 16 vCPUs (AMD EPYC).", "Together these used 44 vCPU-minutes."]}}